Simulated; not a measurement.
{"formula": "YbMgNiH4", "space_group": "P2_13", "property": "spin–orbit splittings at the band edges", "method": {"name": "r²SCAN with spin–orbit coupling", "program": "dft", "known_error": "In our tests on 11 semiconductors with no atom heavier than tellurium, r²SCAN's split-off energies were typically 5% under the measured ones (in Carrier and Wei, arXiv:cond-mat/0403409), while its gaps are usually too narrow, and its spin splittings have had only one test against measurement (Sakano et al., arXiv:1205.3005)."}, "notes": ["The bands, and so the gap, were made self-consistent with spin–orbit coupling, with no atom moved.", "Coordinates of k are in the reciprocal axes of the conventional cell.", "The remaining notes are on the crystal's structure and ground state.", "r²SCAN binds trivalent Yb too weakly, by about 0.6 eV for each Yb atom beyond its usual error, and divalent YbCl₂ by 0.4, in our tests against measurement.", "r²SCAN puts ytterbium's filled 4f states too high, so the real gap may be much wider than r²SCAN's.", "With spin–orbit coupling a gap in r²SCAN is usually too narrow, so it needn't be nearer the real one than the gap without."], "structure": {"cell": {"a": 6.608}, "sites": [["Yb", "4a", 0.3501, 0.3501, 0.3501], ["Mg", "4a", 0.6585, 0.6585, 0.6585], ["Ni", "4a", 0.0444, 0.0444, 0.0444], ["H", "4a", 0.9069, 0.9069, 0.9069], ["H", "12b", 0.0604, 0.5584, 0.2408]], "relaxed_in": "r²SCAN", "starting_structure": "a calculated one from the Materials Project"}, "values": {"r²SCAN_gap_without_the_coupling_eV": 0.72, "r²SCAN_gap_with_the_coupling_eV": 0.38, "valence_top_at": "near k = (0.5, 0.5, 0.08)", "conduction_bottom_at": "near k = (0.44, 0, 0)", "valence_spin_splitting_meV": 6, "conduction_spin_splitting_meV": 10}, "ground_state": {"method": "r²SCAN", "program": "dft", "energy_above_hull_meV_per_atom": 24, "magnetic_order": "none"}, "notes_on_the_results": {"notes": ["Without the coupling, neither edge is a threefold level that lies clear of the other bands, so no split-off energy is given.", "Spins at the valence edge: the next level's spin isn't opposed to the edge's. The edge and the nearest level with an opposed spin lie 5.9 meV apart. The edge lies 0.079 Å⁻¹ from M, where time reversal makes them meet, and 1.9 meV higher than the band there. At M the level is fourfold, or nearly, so no one linear coefficient describes it.", "Spins at the conduction edge: the band's two branches lie 10 meV apart. The edge lies 0.059 Å⁻¹ from X, where time reversal makes them meet, and 6.8 meV lower than the band there. The mean of the two branches is lower at the edge too, and without the coupling the edge already lies 0.05 Å⁻¹ from X. So it has been moved by something besides the splitting, and no linear coefficient describes it. Close to X the band's branches part by 2αk, with α of 0.23 eV Å along [1 0 0] and next to nothing across it, which doesn't count as the edge's."]}, "run_times": {"this_property": ["r²SCAN+SOC single point with band energies (28 atoms, 54 k-points, with a search for the band edges over many further k-points): 6.6 min on 16 vCPUs (AMD EPYC)."]}}